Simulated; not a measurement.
{"formula": "ScGe3", "space_group": "Pm-3m", "property": "plasma frequency and Fermi velocity", "method": {"name": "r²SCAN", "program": "The DFT code and BoltzTraP2 26.3.1", "known_error": "In our tests on 28 metals, its plasma frequencies missed the measured ones by 13% in the median and were mostly too high, most of all in the magnets Fe and FeSn, at 1.7 and 2.6 times the measured."}, "notes": ["BoltzTraP2 interpolated the bands from 1632 irreducible k-points. The sums over the Fermi surface are at 300 K, without spin–orbit coupling. The plasma frequency is Drude's, unscreened. All electrons are taken to have one mean free path λ, which isn't calculated. Correlations that make electrons heavier are left out."], "caution": "The crystal's structure or ground state is in some doubt; see the notes after the results.", "structure": {"cell": {"a": 4.164}, "sites": [["Sc", "1a", 0, 0, 0], ["Ge", "3c", 0, 0.5, 0.5]], "relaxed_in": "r²SCAN", "starting_structure": "a calculated one from the Alexandria database"}, "values": {"plasma_frequency_eV": 8.58, "rms_fermi_velocity_1e5_m_per_s": 10.0, "resistivity_times_mean_free_path_1e-16_ohm_m2": 7.16}, "ground_state": {"method": "r²SCAN", "program": "dft", "energy_above_hull_meV_per_atom": 227, "magnetic_order": "none"}, "notes_on_the_results": {"notes": ["On their own k-mesh, these sums have 0.50 states per eV and atom at the Fermi level.", "The remaining notes are on the crystal's structure and ground state.", "Another structure of this formula, one built by analogy with a form of YGe₃, in space group Cmcm, lies 164 meV per atom below the crystal."]}, "run_times": {"this_property": ["r²SCAN single point with band energies, 8 runs (4 atoms, 686 k-points): from 6 s (bands at 56 k-points) to 15 s (bands at 320 k-points) on 4 vCPUs (AMD EPYC), summing to 85 s.", "r²SCAN single point with band energies (4 atoms, 686 k-points, bands at 1,632 k-points): 10 s on 16 vCPUs (AMD EPYC).", "BoltzTraP2, band interpolation and Boltzmann transport, 5 runs (4 atoms, 3 bands): from 9 s (56 irreducible k-points) to 54 s (1,632 irreducible k-points) on 4 vCPUs, summing to 98 s.", "Together these used 15 vCPU-minutes."]}}